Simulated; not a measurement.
{"formula": "GdNiBi", "space_group": "F-43m", "property": "relaxed structure and formation energy", "method": {"name": "r²SCAN", "program": "dft", "known_error": "On compounds other than oxides and halides in our tests, it missed measured formation enthalpies by 0.06 eV per atom and volumes by 1.6% on average. Its competing phases and elements may have used one too. Put on one zero, their energies agreed within 0.13 meV per atom in nine of ten, but about one magnetic run in fifty ended in another state."}, "notes": ["A learned potential took the relaxation's first steps, and DFT finished it. No distortion of lower symmetry was looked for, except any that an order of spins or orbitals brings, so the crystal may be unstable against one.", "The values with spin–orbit coupling rest on a further run, with no atom moved and the spins started along c. All the others leave it out. In our tests on four compounds of Pb, formation energies lay 0.12 eV per atom below measured enthalpies on average without the coupling, and 0.03 below with it.", "The hull is built from a list of measured and predicted phases of these elements, in the same method. Most of those were relaxed by a learned potential and then loosely by DFT, which in a few left the potential's cell as it was.", "In our tests the cohesive energies of 22 transition metals missed by 0.4 eV per atom on average, and a compound carries its elements' errors in proportion.", "Without spin–orbit coupling, which lowers free atoms of Tl, Pb, Bi and Po, the cohesive energy is too high.", "Its gap is called direct or indirect in the zone of the magnetic cell, which is twice as large as the crystal's primitive cell and folds its bands.", "Without spin–orbit coupling, the gap in r²SCAN of a compound of Pb, Bi or Po can be far wider than the real one, as it is in PbTe and Bi₂Te₃.", "r²SCAN can choose the wrong magnetic order, or give one to a crystal that really has none."], "structure": {"cell": {"a": 6.491}, "sites": [["Gd", "4a", 0, 0, 0], ["Ni", "4c", 0.25, 0.25, 0.25], ["Bi", "4b", 0.5, 0.5, 0.5]], "relaxed_in": "r²SCAN", "before_relaxation": {"source": "a calculated one from the Materials Project", "space_group": "F-43m", "cell": {"a": 6.495}, "sites": [["Gd", "4a", 0, 0, 0], ["Ni", "4c", 0.25, 0.25, 0.25], ["Bi", "4b", 0.5, 0.5, 0.5]]}}, "values": {"formation_energy_eV_per_atom": -0.723, "energy_above_hull_meV_per_atom": 4, "cohesive_energy_eV_per_atom": 4.37, "band_gap_eV": 0.36, "gap_is_direct": false, "least_direct_gap_eV": 0.83, "density_g_per_cm3": 10.32, "volume_Å3_per_atom": 22.8, "magnetic_order": "antiferromagnetic", "kind_of_order_is_decided_in_this_method": true, "net_moment_μB_per_formula_unit": 0.0, "formation_energy_with_spin_orbit_eV_per_atom": -0.689, "band_gap_with_spin_orbit_eV": 0.27, "dimensions_of_bonding": 3, "is_polar": false, "nearest_neighbours_Å": {"Gd–Ni": 2.81, "Ni–Bi": 2.81}, "neighbours": {"Gd": "4 Ni at 2.81 Å and 6 Bi at 3.25 Å", "Ni": "4 Gd at 2.81 Å and 4 Bi at 2.81 Å", "Bi": "4 Ni at 2.81 Å and 6 Gd at 3.25 Å"}, "lowest_mixture_of_other_formulas": [{"formula": "GdBi", "space_group": "Fm-3m", "share_of_atoms": 0.667, "formation_energy_eV_per_atom": -1.09, "structure_is_from": "the Materials Project"}, {"formula": "Ni", "share_of_atoms": 0.333}], "energy_above_that_mixture_meV_per_atom": 4}, "notes_on_the_results": {"notes": ["The formation energy is relative to ferromagnetic hcp Gd, ferromagnetic fcc Ni and rhombohedral Bi.", "Learned potentials relaxed some other structures of this formula and put them higher, and DFT didn't calculate them. The nearest is in space group P-6m2, and is estimated to lie about 170 meV per atom higher.", "The relaxed crystal is itself among the listed phases, one from the Materials Project, and the Materials Project or the COD lists a sample in its space group.", "Spin–orbit coupling changes the gap little, and narrows the direct gaps little on average, so the bands are taken not to be inverted by it."]}, "run_times": {"relaxation_and_ground_state": ["r²SCAN single point, 9 runs (spin-polarised): from 5 s (3 atoms, 7×7×7 k-mesh, light settings) to 28 s (12 atoms, 128 k-points, light settings) on 4 vCPUs (AMD EPYC), summing to 97 s.", "r²SCAN relaxation (3 atoms, 7×7×7 k-mesh, spin-polarised, 4 steps): 11 s on 4 vCPUs (AMD EPYC).", "r²SCAN single point with band energies, 3 runs (6 atoms, spin-polarised): from 12 s (108 k-points, bands at 10 k-points) to 40 s (256 k-points, bands at 98 k-points) on 4 vCPUs (AMD EPYC), summing to 71 s.", "r²SCAN+SOC single point with band energies (6 atoms, 108 k-points, bands at 10 k-points): 3.3 min on 4 vCPUs (AMD EPYC).", "r²SCAN+SOC single point with band energies (6 atoms, 108 k-points, with a search for the band edges over many further k-points): 3.4 min on 16 vCPUs (AMD EPYC).", "Together these used 80 vCPU-minutes."]}}